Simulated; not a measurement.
{"formula": "Ra2MnWO6", "space_group": "Fm-3m", "property": "band gap", "method": {"name": "HSE06, without phonons or spin–orbit coupling, but for the values that name the coupling", "program": "dft", "known_error": "In our tests on 44 magnetic insulators of 3d metals, HSE06 missed the measured gap, mostly an edge of absorption, by 0.7 eV on average, and was usually too wide."}, "notes": ["Whether the gap is direct is judged in the zone of the magnetic cell, which is twice as large as the crystal's primitive cell and folds its bands.", "Excitations within a partly filled d shell can absorb light far below this gap.", "That is with the moments along c, and is only an estimate, since a magnet's band edges may be other states in the two methods.", "The remaining notes are on the crystal's structure and ground state.", "Nearly all the compounds of Ra from which the hull is built are copies of like elements' compounds, so a missing competing phase is likelier than usual.", "r²SCAN+U can choose the wrong magnetic order, or give one to a crystal that really has none."], "caution": "The crystal's structure or ground state is in some doubt; see the notes after the results.", "structure": {"cell": {"a": 8.335}, "sites": [["Ra", "8c", 0.25, 0.25, 0.25], ["Mn", "4a", 0, 0, 0], ["W", "4b", 0.5, 0.5, 0.5], ["O", "24e", 0.2677, 0, 0]], "relaxed_in": "r²SCAN+U (U = 1.7 eV on Mn and 3 eV on W)", "starting_structure": "a guess, made by putting other elements into another crystal's structure, with its cell estimated from like compounds, by learned potentials and a fit to DFT's volumes"}, "values": {"band_gap_eV": 3.61, "gap_type": "direct", "least_direct_gap_eV": 3.61, "band_gap_with_spin_orbit_eV": 3.57, "sizes_of_the_largest_moments_within_atomic_spheres_μB": {"Mn": 4.31}}, "ground_state": {"method": "r²SCAN+U", "program": "dft", "energy_above_hull_meV_per_atom": 0, "band_gap_eV": 2.77, "band_gap_with_spin_orbit_eV": 2.73, "magnetic_order": "antiferromagnetic"}, "notes_on_the_results": {"notes": ["The gap with spin–orbit coupling is HSE06's, less the 0.04 eV that the coupling takes from the gap in r²SCAN+U on this structure.", "The remaining notes are on the crystal's structure and ground state.", "In rougher runs, whose k-points may differ, another magnetic order lies only 1.7 meV per Mn above the one that is given, and has a gap in r²SCAN+U that is about 0.5 eV narrower."]}, "run_times": {"this_property": ["HSE06 single point with band energies (20 atoms, 25 k-points, bands at 3 k-points, spin-polarised): 41 s on 32 vCPUs (Intel Xeon)."]}}